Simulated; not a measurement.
{"material": "amorphous Al₂O₃", "defect": "Sc in place of Al", "method": "These results are calculated by density functional theory, in the hybrid HSE06 unless a key names another functional. The film is modelled by 6 periodic cells, with no surface, which were chosen from 8 for a low energy and a wide gap. First the learned potential PET-MAD-S 1.6 quenched them from the melt at about 60 K/ps, with springs to keep hot anions from pairing. r²SCAN then aged each by keeping whichever of over 100 local disturbances lowered it, and r²SCAN+rVV10 relaxed it to zero stress. Plain r²SCAN then relaxed its atoms once more. Each site is a random Al atom of a cell. The film only relaxes about the defect, and isn't melted or annealed with it, so an impurity that was there during growth may be bonded otherwise. Our plane-wave PAW DFT code relaxed each charge at fixed volume and spin, first in r²SCAN (500 eV) from distorted starts and from the neighbouring charges' structures, and then in HSE06 (450 eV) from the best of those, at the k-point (¼, ¼, ¼), with Γ too for the band edges. Spin–orbit coupling and zero-point motion are left out. Charged cells have Kumagai and Oba's correction, and vertical levels that of Gake et al., both in our own code, with the film's dielectric constants from perturbation theory in r²SCAN, at Γ in one to three of its cells.", "known_error": "In our tests, mostly on vacancies, H and main-group guests in oxides and nitrides, a site's thermodynamic level in HSE06 moved by 0.05 eV in VASP at the same structures (root mean square), by 0.2 in a cell four times as large, and by 0.2 with 60% more starts, which moved a mean of six sites by 0.1. Most hardly moved, and a few by 1 eV or more. Those starts moved HSE06's vertical levels by 0.4 eV, and formation energies in both HSE06 and r²SCAN by 0.2, apart from two sites in Si₃N₄. Where we compared them, HSE06's gaps of such cells lay from about 1.5 eV under measured ones (SiO₂ and AlN) to about 1 over (Nb₂O₅), so whether a level near an edge is in a real film's gap isn't settled.", "check_against_measurements": "In HSE06, eleven vertical levels in amorphous oxides were 0.9 eV from measured absorption, photoemission and detrapping energies (root mean square), which misses our bar of 0.6, though an absorption also has the attraction that these leave out. The error in a change was 1.2 eV, against 2.1 for predicting none. HSE06's thermodynamic levels in two silicate glasses failed against redox potentials in melts: under 80% of pairs were in order, and changes were worse than predicting none. A melt compensates each charge and these cells don't, and the errors follow the defect's charge, by about 1 eV for each unit.", "definitions": "A level is the Fermi level at which two relaxed charges are equal in energy, whatever barrier lies between them. A vertical level keeps the atoms of its first charge, and has no attraction between electron and hole. Each method's edges are its own highest filled and lowest empty levels of the same cell with nothing added. They can be tail states, and they and the film's own traps can lie on the miscoordinated atoms that a fast quench leaves. U is the level at which a charge gains an electron less that at which it loses one. It is given only at sites where every carrier is on or beside the defect, and the spin on the Sc changes in both steps with no bond between anions made or broken, so its mean needn't be the difference of the mean levels. A carrier counts as spread if under about half of it lies in a sphere of 15 atoms' volume. So small a cell can't hold a shallow, hydrogen-like state. A state with no unpaired electron is spin-restricted. Each method has its own state of each charge, which is the lowest that it found, except that one with a spread carrier has to be 0.7 eV lower to count, and one with a carrier trapped elsewhere 0.5 eV. Charges that weren't tried can be lower, as the film itself can trap further carriers. A bond is any contact within 0.45 Å of the covalent radii's sum that no third atom bridges at over 80°. Formation energies have the Fermi level at the method's own valence edge, and exchange atoms with hcp Sc and fcc Al. They leave out what the glass itself gained, where undoing the defect shows a gain. If the Sc held all the change, its formal valence would be the charge plus 3. An atom's spin or share is that in its Voronoi cell.", "charges_tried": ["+1", "0", "−1"], "site": "6 of 6", "place_angstrom": [10.15, 7.38, 1.06], "bonds_of_the_Al_that_was_there_in_r2scan": "O at 1.75, O at 1.81, O at 1.85, O at 1.86, O at 1.88 Å", "the_host_cells_atoms_by_number_of_bonds_in_r2scan": {"Al": {"4": 23, "5": 18, "6": 3}, "O": {"2": 2, "3": 60, "4": 4}}, "structure_before_relaxing_made_from_the_r2scan_host": {"lattice_angstrom": [[10.379, -0.126, -0.168], [-0.122, 10.994, 0.298], [-0.164, 0.294, 10.325]], "positions_angstrom": {"Al1": [9.37, 5.5, 9.98], "Al2": [4.65, 4.14, 8.92], "Al3": [6.24, 9.67, 0.53], "Al4": [5.31, 1.0, 8.33], "Al5": [2.15, 4.43, 6.67], "Al6": [9.16, 10.41, 7.39], "Al7": [6.72, 7.25, 6.27], "Al8": [5.57, 5.66, 3.26], "Al9": [0.75, 8.6, 6.04], "Al10": [1.83, 10.7, 7.97], "Al11": [3.55, 9.36, 9.43], "Al12": [1.16, 7.33, 8.89], "Al13": [2.05, 1.73, 5.33], "Al14": [7.47, 1.43, 6.8], "Al15": [10.28, 11.08, 3.56], "Al16": [8.65, 8.2, 3.78], "Al17": [3.04, 5.98, 4.01], "Al18": [3.95, 3.55, 1.84], "Al19": [4.0, 6.62, 7.93], "Al20": [2.92, 0.42, 2.65], "Al21": [7.67, 2.97, 0.29], "Al22": [0.22, 1.63, 0.87], "Al23": [8.01, 4.48, 5.14], "Al24": [8.55, 0.62, 9.44], "Al25": [1.61, 8.7, 3.57], "Al26": [1.1, 4.72, 2.21], "Al27": [7.91, 8.29, 9.04], "Al28": [9.87, 2.8, 3.22], "Al29": [7.86, 5.78, 2.03], "Al30": [0.35, 6.05, 4.68], "Al31": [4.38, 8.55, 2.34], "Al32": [7.7, 0.39, 2.15], "Al33": [0.78, 10.07, 10.88], "Al34": [10.03, 5.36, 7.37], "Al35": [4.69, 3.72, 5.64], "Al36": [6.99, 10.04, 4.84], "Al37": [2.98, 2.4, 10.17], "Al38": [3.97, 9.02, 6.15], "Al39": [5.11, 0.81, 4.88], "Al40": [5.52, 6.89, 0.17], "Al41": [7.06, 4.31, 7.69], "Al42": [6.58, 2.65, 3.2], "Al43": [0.52, 2.28, 8.1], "O44": [4.55, 5.19, 4.71], "O45": [7.18, 8.22, 4.81], "O46": [6.41, 8.48, 9.95], "O47": [0.77, 9.97, 4.61], "O48": [6.97, 5.53, 6.29], "O49": [1.69, 1.3, 7.05], "O50": [0.57, 3.09, 1.83], "O51": [8.92, 2.34, 10.09], "O52": [8.6, 4.95, 8.4], "O53": [5.81, 9.51, 2.21], "O54": [10.44, 4.52, 3.46], "O55": [5.61, 1.06, 6.58], "O56": [8.2, 3.13, 3.87], "O57": [7.76, 3.13, 6.46], "O58": [5.17, 9.98, 5.28], "O59": [2.89, 7.78, 8.69], "O60": [2.81, 4.63, 2.67], "O61": [3.76, 3.77, 0.11], "O62": [8.71, 7.18, 10.12], "O63": [7.9, 10.87, 6.22], "O64": [0.64, 3.85, 7.33], "O65": [8.39, 4.48, 0.94], "O66": [7.63, 10.67, 0.83], "O67": [3.2, 5.08, 7.87], "O68": [5.5, 3.97, 2.48], "O69": [1.29, 2.3, 9.73], "O70": [0.74, 8.18, -0.24], "O71": [4.92, 7.58, 6.72], "O72": [1.93, 5.6, 5.42], "O73": [5.42, 2.56, 4.56], "O74": [4.33, 7.06, 3.25], "O75": [9.32, 1.2, 2.35], "O76": [6.41, 3.8, 9.38], "O77": [3.05, 9.62, 2.83], "O78": [6.94, 1.99, 1.59], "O79": [3.31, 0.85, 4.36], "O80": [7.06, 1.18, 8.53], "O81": [4.19, 8.06, 0.6], "O82": [9.46, 1.14, 7.66], "O83": [2.98, 3.16, 5.77], "O84": [8.5, 10.0, 3.59], "O85": [2.47, 8.45, 5.41], "O86": [6.21, 6.28, 1.62], "O87": [0.34, 5.85, 1.19], "O88": [2.14, 10.47, 9.74], "O89": [10.05, 7.63, 4.68], "O90": [1.61, 6.89, 3.4], "O91": [10.93, 8.78, 1.91], "O92": [3.58, 1.74, 1.61], "O93": [5.32, 3.91, 7.24], "O94": [10.02, 11.2, 10.48], "O95": [4.12, 2.17, 8.88], "O96": [3.39, 10.0, 7.56], "O97": [0.5, 5.73, 9.14], "O98": [4.87, 10.58, 9.69], "O99": [1.16, 11.48, 2.37], "O100": [6.63, 0.63, 3.67], "O101": [5.1, 6.08, 9.18], "O102": [7.79, 7.94, 7.4], "O103": [0.53, 7.24, 7.24], "O104": [0.4, 9.88, 7.29], "O105": [7.31, 5.49, 3.72], "O106": [0.53, 1.77, 4.43], "O107": [8.49, 9.93, 8.92], "O108": [8.81, 7.24, 2.33], "O109": [9.52, 5.26, 5.68], "Sc110": [10.15, 7.38, 1.06]}}, "gap_in_hse06_ev": 5.28, "gap_in_r2scan_ev": 4.16, "levels": [{"charges": "+1/0", "above_valence_edge_in_hse06_ev": 0.43, "below_conduction_edge_in_hse06_ev": 4.85, "above_valence_edge_in_r2scan_ev": -0.2, "notes_on_hse06": ["Here a carrier lies mainly on the film's atoms beyond the defect's first neighbours at charge +1, in a trap that the film has anyway or that the defect made."]}, {"charges": "0/−1", "above_valence_edge_in_hse06_ev": 5.64, "below_conduction_edge_in_hse06_ev": -0.36, "above_valence_edge_in_r2scan_ev": 4.73, "notes_on_hse06": ["Here it lies above the conduction edge, so charge −1 is at best metastable.", "Here a carrier lies mainly on the film's atoms beyond the defect's first neighbours at charge −1, in a trap that the film has anyway or that the defect made."]}], "states_in_hse06": [{"charge": "+1", "unpaired_electrons": 1, "carriers": "some trapped elsewhere in the film", "lowest_of_the_charges_tried_at_fermi_levels": "below 0.43 eV", "formation_energy_in_r2scan_ev": -0.26, "correction_included_in_hse06_ev": 0.37, "bonds_of_the_added_Sc": "O at 1.96, O at 2.02, O at 2.03, O at 2.04, O at 2.11, O at 2.34 Å", "atoms_with_most_spin": [{"atom": "O97", "spin": 0.57, "from_the_added_atom_angstrom": 3.3, "bonds": "Al at 1.78, Al at 1.94, Al at 2.10 Å"}, {"atom": "O87", "spin": 0.33, "from_the_added_atom_angstrom": 2.0, "bonds": "Al at 1.72, Al at 1.85, Sc at 2.02 Å"}], "other_minima": [{"uncorrected_energy_over_this_in_hse06_ev": 0.19, "unpaired_electrons": 1}], "unpaired_electrons_tried_in_either_method": [1], "starts": {"HSE06": 3, "r²SCAN": 8}, "largest_force_ev_per_angstrom": 0.039, "relaxed_positions_of_atoms_that_moved_over_0.15_angstrom": {"Al26": [1.15, 4.52, 2.16], "O54": [10.39, 4.55, 3.32], "O70": [0.94, 8.24, -0.14], "O87": [0.49, 5.52, 0.92], "O90": [1.5, 6.95, 3.24], "O91": [10.95, 9.0, 2.05], "O97": [0.6, 5.79, 9.26], "O108": [8.78, 7.1, 2.51], "Sc110": [10.4, 7.28, 1.31]}}, {"charge": "0", "unpaired_electrons": 0, "lowest_of_the_charges_tried_at_fermi_levels": "above 0.43 eV", "formation_energy_in_r2scan_ev": -0.46, "bonds_of_the_added_Sc": "O at 1.92, O at 1.97, O at 2.03, O at 2.08, O at 2.11, O at 2.45 Å", "unpaired_electrons_tried_in_either_method": [0], "starts": {"HSE06": 1, "r²SCAN": 7}, "largest_force_ev_per_angstrom": 0.045, "relaxed_positions_of_atoms_that_moved_over_0.15_angstrom": {"Al26": [1.11, 4.57, 2.23], "O87": [0.44, 5.57, 1.07], "O91": [11.14, 8.97, 1.91], "O108": [8.74, 7.18, 2.45], "Sc110": [10.37, 7.28, 1.26]}}, {"charge": "−1", "unpaired_electrons": 1, "carriers": "some trapped elsewhere in the film", "formation_energy_in_r2scan_ev": 4.27, "correction_included_in_hse06_ev": 0.11, "bonds_of_the_added_Sc": "O at 1.92, O at 1.97, O at 2.03, O at 2.05, O at 2.11, O at 2.44 Å", "atoms_with_most_spin": [{"atom": "Al37", "spin": 0.23, "from_the_added_atom_angstrom": 6.4, "bonds": "O at 1.77, O at 1.80, O at 1.88, O at 1.89 Å"}, {"atom": "Al20", "spin": 0.16, "from_the_added_atom_angstrom": 5.1, "bonds": "O at 1.74, O at 1.77, O at 1.82, O at 1.89 Å"}], "other_minima": [{"uncorrected_energy_over_this_in_hse06_ev": 0.58, "unpaired_electrons": 1, "carriers": "on or beside the defect"}], "unpaired_electrons_tried_in_either_method": [1], "starts": {"HSE06": 3, "r²SCAN": 8}, "largest_force_ev_per_angstrom": 0.035, "relaxed_positions_of_atoms_that_moved_over_0.15_angstrom": {"Al15": [10.41, 11.18, 3.59], "Al20": [3.03, 0.45, 2.54], "Al33": [0.91, 10.12, 10.8], "Al37": [3.06, 2.23, 10.27], "O75": [9.27, 1.13, 2.49], "O77": [3.17, 9.65, 2.98], "O84": [8.3, 9.91, 3.59], "O87": [0.44, 5.6, 1.08], "O88": [2.15, 10.47, 9.56], "O90": [1.49, 6.97, 3.31], "O91": [11.17, 9.01, 1.91], "O92": [3.68, 1.91, 1.78], "O99": [1.22, 11.64, 2.48], "Sc110": [10.39, 7.32, 1.26]}}]}